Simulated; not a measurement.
{"formula": "La2HfIr4Si3", "space_group": "P-4m2", "property": "orbital make-up of the electronic states", "method": {"name": "r²SCAN, with Löwdin's projections of the states", "program": "our DFT code", "known_error": "In our tests on 61 crystals, our DFT code and VASP agreed within 0.05 eV on a centre and 1 point on a share nine times in ten, but another choice of orbitals often changes a share by 10 to 60% of itself, and typically moves a centre by 0.1 eV, or by 0.3 for an early metal's d and 0.7 for a metal's p."}, "notes": ["Our DFT code projects the states on free atoms' orbitals, made orthogonal by Löwdin's method, and our own script averages over energy, so counts and shares are approximate.", "A shell's centre is the mean energy of the middle 80% of its filled states, over all its element's atoms, and its marks are the means around their 10% and 90% points. Its count includes its share of the bonds, so a formally empty shell has one too.", "Energies are from the Fermi level, and states are counted down to −12 eV, or −17 for La 5d, Hf 5d and Si 3p. A shell may have gaps between its marks, so its centre is a mean and needn't be a level. Weight in a distant band can pull a mark far out, and the centre too.", "Densities of states are of both spins, and are converged to about 5%, except beside narrow peaks and in dips. Those at the Fermi level are averaged over about 0.1 eV, so beside a steep edge they take in its tail.", "The rest of the states lies in shells that aren't named, such as most elements' outer s, or in no orbital, as between the atoms. Most metals' empty p shells aren't projected on, so their neighbours' counts and shares take in part of that weight.", "The d shell of La is wide enough to take in part of the neighbours' states, so its weight in the filled states and at the Fermi level can be too high.", "The f shell of La is empty in the free atom, so its count is mixed in from other states, and its weight in the filled states and at the Fermi level depends much on the projection.", "These states are calculated without spin–orbit coupling, which would split Hf 5d and Ir 5d."], "values": {"filled_shells": {"La 5d": {"electrons_per_atom": 2.2, "centre_eV": -2.95, "lower_mark_eV": -7.5, "upper_mark_eV": -0.4}, "La 4f": {"electrons_per_atom": 0.2, "centre_eV": -2.26, "lower_mark_eV": -5.0, "upper_mark_eV": -0.3}, "Hf 5d": {"electrons_per_atom": 3.0, "centre_eV": -3.11, "lower_mark_eV": -6.4, "upper_mark_eV": -0.5}, "Ir 5d": {"electrons_per_atom": 8.0, "centre_eV": -3.31, "lower_mark_eV": -5.4, "upper_mark_eV": -1.6}, "Si 3p": {"electrons_per_atom": 2.8, "centre_eV": -4.03, "lower_mark_eV": -6.5, "upper_mark_eV": -0.8}}, "states_at_the_fermi_level_per_eV_per_atom": 0.38, "mean_states_per_eV_per_atom_in_ranges_from_the_fermi_level": {"−1.5 to 0 eV": 0.48, "−0.3 to 0 eV": 0.43, "0 to 0.3 eV": 0.39, "0 to 1.5 eV": 0.52}, "shares_at_the_fermi_level_percent": {"Ir 5d": 25, "La 5d": 24, "Si 3p": 22, "Hf 5d": 13, "La 4f": 4, "the rest": 11}, "states_at_the_fermi_level_per_eV_per_atom_of_its_element": {"La 5d": 0.46, "La 4f": 0.078, "Hf 5d": 0.48, "Ir 5d": 0.24, "Si 3p": 0.28}}, "structure": {"cell": {"a": 4.17, "c": 10.667}, "sites": [["La", "2g", 0, 0.5, 0.2608], ["Hf", "1a", 0, 0, 0], ["Ir", "1c", 0.5, 0.5, 0.5], ["Ir", "1d", 0, 0, 0.5], ["Ir", "2g", 0, 0.5, 0.8519], ["Si", "1b", 0.5, 0.5, 0], ["Si", "2g", 0, 0.5, 0.6193]], "relaxed_in": "r²SCAN", "starting_structure": "a calculated one from the Alexandria database"}, "ground_state": {"method": "r²SCAN", "program": "our DFT code", "energy_above_hull_meV_per_atom": 25, "magnetic_order": "none"}, "notes_on_the_results": {"notes": ["Within 1.5 eV of the Fermi level the density of states, per eV and atom and averaged over about 0.1 eV, is highest (0.92) at +0.70 eV. It stays above half of that from +0.23 to +0.97 eV. Within 1.5 eV of the Fermi level it is lowest (0.26) at +1.35 eV."]}, "run_times": {"this_property": ["Our DFT code, r²SCAN single point with density of states (10 atoms, 324 k-points, 1,536-point k-mesh for the density of states): 33 s on 16 vCPUs (AMD EPYC)."]}}